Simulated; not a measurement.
{"series": "Core levels after adsorption of AlCl3 on AlN(10-10)", "what_changes": "how the surface is ended", "about": "These values are gathered from the members' own records, and the series may have further members that aren't given here. A pair of members is compared in the methods that have both. The methods disagree on it if two put it in opposite orders, each by more than any stated margin, and it's otherwise too close to tell if one is within that margin. Signs are counted likewise. A percentage is null where the mean size is within the margin. Agreement between methods doesn't show that they're right.", "quantities": [{"quantity": "Al 2p3/2 binding energy from the clean face's vacuum level, in eV", "methods_and_checks": ["Plane-wave PAW DFT in VASP 6.6.1, as the difference of total energies with and without a core hole, corrected on a surface for the hole's periodic images. Each functional takes the same structure, which r²SCAN+rVV10 in our DFT code relaxed, mostly from a learned potential's proposal. Each element's binding energies are tied to one measured line, so the functionals' agreement on their size shows little, and it's their changes between members that test them. The runs have a frozen core, and on our test molecules r²SCAN's 2p shifts of Al, Si, P and S were on average 6 to 7% larger than all-electron PySCF's, by up to 0.6 eV, and some metals' were off by as large a share or more. A small shift whose initial- and final-state parts nearly cancel can be off by a larger one. A member with unlike atoms of an element gives the sort that its note names. Unless the quantity names an element, that atom can be of another element from one member to the next, as the one that binds comes first. Outside metals each face has its own zero, its vacuum level, so a change of binding energy between faces includes that of their potentials, and spectra wouldn't show it as it stands. Members can differ in their site and coverage, and their own records have the known errors."], "members": [{"member": "bare AlN(10-10)", "note": "2p3/2 of Al in AlCl3, bonded to 3 Cl, and to 2 N and Al of the surface; its sort is unchecked against measurements", "r²SCAN": 80.26, "HSE06": 80.2, "PBEsol": 80.0}, {"member": "AlN(10-10), with one NH₂ on each top Al and one H on each top N", "note": "2p3/2 of Al in AlCl3, bonded to 3 Cl, and to 2 N of the surface; its sort is unchecked against measurements", "r²SCAN": 78.44, "HSE06": 78.38, "PBEsol": 78.17}, {"member": "AlN(10-10), with one OH on each top Al and one H on each top N", "note": "2p3/2 of Al in AlCl3, bonded to 3 Cl, and to O of the surface; its sort is unchecked against measurements", "r²SCAN": 79.01, "HSE06": 78.95, "PBEsol": 78.76}], "agreement": {"margin": 0.1, "all methods": {"on_each_member's_sign": {"agree": 3, "disagree": 0}, "on_each_pair's_order": {"agree": 3, "disagree": 0}}, "HSE06 against r²SCAN": {"on_each_member's_sign": {"agree": 3, "disagree": 0}, "on_each_pair's_order": {"agree": 3, "disagree": 0}, "mean_difference": -0.06, "mean_absolute_difference_as_percent_of_the_mean_size": 0.1, "mean_absolute_difference_in_changes_between_members_as_percent_of_their_mean_size": 0.0}, "PBEsol against r²SCAN": {"on_each_member's_sign": {"agree": 3, "disagree": 0}, "on_each_pair's_order": {"agree": 3, "disagree": 0}, "mean_difference": -0.26, "mean_absolute_difference_as_percent_of_the_mean_size": 0.3, "mean_absolute_difference_in_changes_between_members_as_percent_of_their_mean_size": 1.1}}}, {"quantity": "shift from free AlCl3's Al bonded to 3 Cl, in eV", "methods_and_checks": ["Plane-wave PAW DFT in VASP 6.6.1, as the difference of total energies with and without a core hole, corrected on a surface for the hole's periodic images. Each functional takes the same structure, which r²SCAN+rVV10 in our DFT code relaxed, mostly from a learned potential's proposal. Each element's binding energies are tied to one measured line, so the functionals' agreement on their size shows little, and it's their changes between members that test them. The runs have a frozen core, and on our test molecules r²SCAN's 2p shifts of Al, Si, P and S were on average 6 to 7% larger than all-electron PySCF's, by up to 0.6 eV, and some metals' were off by as large a share or more. A small shift whose initial- and final-state parts nearly cancel can be off by a larger one. A member with unlike atoms of an element gives the sort that its note names. Unless the quantity names an element, that atom can be of another element from one member to the next, as the one that binds comes first. Outside metals each face has its own zero, its vacuum level, so a change of binding energy between faces includes that of their potentials, and spectra wouldn't show it as it stands. Members can differ in their site and coverage, and their own records have the known errors."], "members": [{"member": "bare AlN(10-10)", "note": "2p3/2 of Al in AlCl3, bonded to 3 Cl, and to 2 N and Al of the surface; counted from free AlCl3's Al bonded to 3 Cl; its sort is unchecked against measurements", "r²SCAN": -2.37, "HSE06": -2.44, "PBEsol": -2.41}, {"member": "AlN(10-10), with one NH₂ on each top Al and one H on each top N", "note": "2p3/2 of Al in AlCl3, bonded to 3 Cl, and to 2 N of the surface; counted from free AlCl3's Al bonded to 3 Cl; its sort is unchecked against measurements", "r²SCAN": -4.2, "HSE06": -4.26, "PBEsol": -4.24}, {"member": "AlN(10-10), with one OH on each top Al and one H on each top N", "note": "2p3/2 of Al in AlCl3, bonded to 3 Cl, and to O of the surface; counted from free AlCl3's Al bonded to 3 Cl; its sort is unchecked against measurements", "r²SCAN": -3.63, "HSE06": -3.69, "PBEsol": -3.65}], "agreement": {"margin": 0.1, "all methods": {"on_each_member's_sign": {"agree": 3, "disagree": 0}, "on_each_pair's_order": {"agree": 3, "disagree": 0}}, "HSE06 against r²SCAN": {"on_each_member's_sign": {"agree": 3, "disagree": 0}, "on_each_pair's_order": {"agree": 3, "disagree": 0}, "mean_difference": -0.0633, "mean_absolute_difference_as_percent_of_the_mean_size": 1.9, "mean_absolute_difference_in_changes_between_members_as_percent_of_their_mean_size": 0.5}, "PBEsol against r²SCAN": {"on_each_member's_sign": {"agree": 3, "disagree": 0}, "on_each_pair's_order": {"agree": 3, "disagree": 0}, "mean_difference": -0.0333, "mean_absolute_difference_as_percent_of_the_mean_size": 1.0, "mean_absolute_difference_in_changes_between_members_as_percent_of_their_mean_size": 1.1}}}, {"quantity": "Cl 2p3/2 binding energy from the clean face's vacuum level, in eV", "methods_and_checks": ["Plane-wave PAW DFT in VASP 6.6.1, as the difference of total energies with and without a core hole, corrected on a surface for the hole's periodic images. Each functional takes the same structure, which r²SCAN+rVV10 in our DFT code relaxed, mostly from a learned potential's proposal. Each element's binding energies are tied to one measured line, so the functionals' agreement on their size shows little, and it's their changes between members that test them. The runs have a frozen core, and on our test molecules r²SCAN's 2p shifts of Al, Si, P and S were on average 6 to 7% larger than all-electron PySCF's, by up to 0.6 eV, and some metals' were off by as large a share or more. A small shift whose initial- and final-state parts nearly cancel can be off by a larger one. A member with unlike atoms of an element gives the sort that its note names. Unless the quantity names an element, that atom can be of another element from one member to the next, as the one that binds comes first. Outside metals each face has its own zero, its vacuum level, so a change of binding energy between faces includes that of their potentials, and spectra wouldn't show it as it stands. Members can differ in their site and coverage, and their own records have the known errors."], "members": [{"member": "bare AlN(10-10)", "note": "2p3/2 of Cl in AlCl3, bonded to Al, and to Al of the surface; its sort is unchecked against measurements", "r²SCAN": 204.31, "HSE06": 204.23, "PBEsol": 204.31}, {"member": "AlN(10-10), with one NH₂ on each top Al and one H on each top N", "note": "2p3/2 of Cl in AlCl3, bonded to Al; the mean of 1 at 202.19 and 2 at 202.16 in r²SCAN; its sort is unchecked against measurements", "r²SCAN": 202.17, "HSE06": 202.13, "PBEsol": 202.22}, {"member": "AlN(10-10), with one OH on each top Al and one H on each top N", "note": "2p3/2 of Cl in AlCl3, bonded to Al; its sort is unchecked against measurements", "r²SCAN": 203.59, "HSE06": 203.57, "PBEsol": 203.58}], "agreement": {"margin": 0.1, "all methods": {"on_each_member's_sign": {"agree": 3, "disagree": 0}, "on_each_pair's_order": {"agree": 3, "disagree": 0}}, "HSE06 against r²SCAN": {"on_each_member's_sign": {"agree": 3, "disagree": 0}, "on_each_pair's_order": {"agree": 3, "disagree": 0}, "mean_difference": -0.0467, "mean_absolute_difference_as_percent_of_the_mean_size": 0.0, "mean_absolute_difference_in_changes_between_members_as_percent_of_their_mean_size": 2.8}, "PBEsol against r²SCAN": {"on_each_member's_sign": {"agree": 3, "disagree": 0}, "on_each_pair's_order": {"agree": 3, "disagree": 0}, "mean_difference": 0.0133, "mean_absolute_difference_as_percent_of_the_mean_size": 0.0, "mean_absolute_difference_in_changes_between_members_as_percent_of_their_mean_size": 2.8}}}, {"quantity": "shift from free AlCl3's Cl bonded to Al, in eV", "methods_and_checks": ["Plane-wave PAW DFT in VASP 6.6.1, as the difference of total energies with and without a core hole, corrected on a surface for the hole's periodic images. Each functional takes the same structure, which r²SCAN+rVV10 in our DFT code relaxed, mostly from a learned potential's proposal. Each element's binding energies are tied to one measured line, so the functionals' agreement on their size shows little, and it's their changes between members that test them. The runs have a frozen core, and on our test molecules r²SCAN's 2p shifts of Al, Si, P and S were on average 6 to 7% larger than all-electron PySCF's, by up to 0.6 eV, and some metals' were off by as large a share or more. A small shift whose initial- and final-state parts nearly cancel can be off by a larger one. A member with unlike atoms of an element gives the sort that its note names. Unless the quantity names an element, that atom can be of another element from one member to the next, as the one that binds comes first. Outside metals each face has its own zero, its vacuum level, so a change of binding energy between faces includes that of their potentials, and spectra wouldn't show it as it stands. Members can differ in their site and coverage, and their own records have the known errors."], "members": [{"member": "bare AlN(10-10)", "note": "2p3/2 of Cl in AlCl3, bonded to Al, and to Al of the surface; counted from free AlCl3's Cl bonded to Al; its sort is unchecked against measurements", "r²SCAN": -2.12, "HSE06": -2.2, "PBEsol": -2.13}, {"member": "AlN(10-10), with one NH₂ on each top Al and one H on each top N", "note": "2p3/2 of Cl in AlCl3, bonded to Al; the mean of 1 at -4.24 and 2 at -4.27 in r²SCAN; counted from free AlCl3's Cl bonded to Al; its sort is unchecked against measurements", "r²SCAN": -4.26, "HSE06": -4.29, "PBEsol": -4.22}, {"member": "AlN(10-10), with one OH on each top Al and one H on each top N", "note": "2p3/2 of Cl in AlCl3, bonded to Al; counted from free AlCl3's Cl bonded to Al; its sort is unchecked against measurements", "r²SCAN": -2.84, "HSE06": -2.86, "PBEsol": -2.86}], "agreement": {"margin": 0.1, "all methods": {"on_each_member's_sign": {"agree": 3, "disagree": 0}, "on_each_pair's_order": {"agree": 3, "disagree": 0}}, "HSE06 against r²SCAN": {"on_each_member's_sign": {"agree": 3, "disagree": 0}, "on_each_pair's_order": {"agree": 3, "disagree": 0}, "mean_difference": -0.0433, "mean_absolute_difference_as_percent_of_the_mean_size": 1.4, "mean_absolute_difference_in_changes_between_members_as_percent_of_their_mean_size": 2.8}, "PBEsol against r²SCAN": {"on_each_member's_sign": {"agree": 3, "disagree": 0}, "on_each_pair's_order": {"agree": 3, "disagree": 0}, "mean_difference": 0.00333, "mean_absolute_difference_as_percent_of_the_mean_size": 0.8, "mean_absolute_difference_in_changes_between_members_as_percent_of_their_mean_size": 2.8}}}, {"quantity": "shift from the substrate's own line, of a surface atom that the species has changed, in eV", "methods_and_checks": ["Plane-wave PAW DFT in VASP 6.6.1, as the difference of total energies with and without a core hole, corrected on a surface for the hole's periodic images. Each functional takes the same structure, which r²SCAN+rVV10 in our DFT code relaxed, mostly from a learned potential's proposal. Each element's binding energies are tied to one measured line, so the functionals' agreement on their size shows little, and it's their changes between members that test them. The runs have a frozen core, and on our test molecules r²SCAN's 2p shifts of Al, Si, P and S were on average 6 to 7% larger than all-electron PySCF's, by up to 0.6 eV, and some metals' were off by as large a share or more. A small shift whose initial- and final-state parts nearly cancel can be off by a larger one. A member with unlike atoms of an element gives the sort that its note names. Unless the quantity names an element, that atom can be of another element from one member to the next, as the one that binds comes first. Outside metals each face has its own zero, its vacuum level, so a change of binding energy between faces includes that of their potentials, and spectra wouldn't show it as it stands. Members can differ in their site and coverage, and their own records have the known errors."], "members": [{"member": "bare AlN(10-10)", "note": "2p3/2 of surface Al bonded to 3 N, and to Cl of the species; its sort is unchecked against measurements", "r²SCAN": 0.5, "HSE06": 0.52, "PBEsol": 0.47}, {"member": "AlN(10-10), with one NH₂ on each top Al and one H on each top N", "note": "1s of surface N bonded to 2 H and Al, and to Al of the species; its sort is unchecked against measurements", "r²SCAN": 2.37, "HSE06": 2.33, "PBEsol": 2.21}], "agreement": {"margin": 0.1, "all methods": {"on_each_member's_sign": {"agree": 2, "disagree": 0}, "on_each_pair's_order": {"agree": 1, "disagree": 0}}, "HSE06 against r²SCAN": {"on_each_member's_sign": {"agree": 2, "disagree": 0}, "on_each_pair's_order": {"agree": 1, "disagree": 0}, "mean_difference": -0.01, "mean_absolute_difference_as_percent_of_the_mean_size": 2.1, "mean_absolute_difference_in_changes_between_members_as_percent_of_their_mean_size": 3.2}, "PBEsol against r²SCAN": {"on_each_member's_sign": {"agree": 2, "disagree": 0}, "on_each_pair's_order": {"agree": 1, "disagree": 0}, "mean_difference": -0.095, "mean_absolute_difference_as_percent_of_the_mean_size": 6.6, "mean_absolute_difference_in_changes_between_members_as_percent_of_their_mean_size": 7.0}}}]}